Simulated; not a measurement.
{"formula": "UMn2Si2", "space_group": "I4/mmm", "property": "a calculation that gave no result", "of": {"calculation": "a slab", "settings": {"faces": 3, "most_electrons": 2100, "hybrid_electrons": 1200, "states": true, "thickness": 12, "hybrid": false}, "face": "(1 0 1)", "cut": "2 of 2"}, "method": {"name": "a slab, for the crystal as relaxed in r²SCAN", "program": "dft"}, "notes": ["The remaining notes are on the crystal's structure and ground state.", "A partly filled 5f shell has several states in r²SCAN, and a calculation can end in one that is up to 0.1 eV per atom above the lowest, with another gap and another ranking of the magnetic orders. In our tests, r²SCAN's volumes for metals with moments on uranium ran from 4% too small to 7% too large.", "DFT can miss strong correlation in the 5f bands of uranium, so the real states at the Fermi level may be quite different.", "r²SCAN can give a metal moments that are too large, or that the real one lacks, and can choose the wrong order.", "r²SCAN's large moments on Mn made several metals' volumes over 5% too large in our tests."], "caution": "Some of these results are doubtful; see the notes after them.", "structure": {"cell": {"a": 4.004, "c": 10.366}, "sites": [["U", "2a", 0, 0, 0], ["Mn", "4d", 0, 0.5, 0.25], ["Si", "4e", 0, 0, 0.3858]], "relaxed_in": "r²SCAN", "starting_structure": "a measured one from the Crystallography Open Database"}, "ground_state": {"method": "r²SCAN", "program": "dft", "energy_above_hull_meV_per_atom": 0, "magnetic_order": "antiferromagnetic"}, "notes_on_the_results": {"notes": ["Those differ slightly, which adds to the error of any difference between the runs, and can by itself fail a check.", "The slab of (1 0 1) gave no values. A run needed more time or memory than it was given.", "The remaining notes are on the crystal's structure and ground state.", "Its volume ends 6% larger than in the measured structure from which it began, which is beyond the usual error.", "The ground state's moments on uranium are the spins alone, without the orbital moments that spin–orbit coupling brings. The real moments on uranium, and their order, may be quite different, and in many such metals they vanish.", "In its magnetic order, a distortion strains the crystal by up to 1.3% and shifts atoms by up to 0.03 Å, which is averaged out in the structure that is given.", "Spin–orbit coupling takes the ground state's density of states at the Fermi level from 0.38 to 0.51 per eV per atom."]}, "run_times": {"this_calculation": ["The learned potential PET-OMat, first guess at the structure, which DFT may not use (10 atoms): 9 s on 4 vCPUs (Intel Xeon).", "The learned potential PET-OMat, screening and relaxations of candidate slabs, 3 runs (at most 96 atoms): from 39 s (1 face) to 4.7 min (12 faces) on 16 vCPUs, summing to 6.1 min.", "r²SCAN relaxation in a fixed cell, 2 runs (spin-polarised, cell with vacuum): 4.7 min (20 atoms, 50 k-points, 6 steps) and 12 min (40 atoms, 30 k-points, 10 steps) on 16 vCPUs (Intel Xeon).", "r²SCAN single point, 4 runs (spin-polarised): from 2.2 min (10 atoms, 1,764 k-points) to 8.8 min (20 atoms, 98 k-points, cell with vacuum) on 16 vCPUs (Intel Xeon), summing to 21 min.", "r²SCAN single point, with its SCF unconverged, 2 runs (spin-polarised, cell with vacuum): 26 min (20 atoms, 196 k-points) and 85 min (40 atoms, 56 k-points) on 16 vCPUs (Intel Xeon).", "r²SCAN single point, 2 runs (spin-polarised, cell with vacuum): 46 min (20 atoms, 196 k-points) and 80 min (40 atoms, 56 k-points) on 32 vCPUs (Intel Xeon).", "r²SCAN relaxation in a fixed cell (20 atoms, 100 k-points, spin-polarised, cell with vacuum, 20 steps): 51 min on 16 vCPUs (Intel Xeon).", "r²SCAN relaxation in a fixed cell, unfinished (40 atoms, 35 k-points, spin-polarised, cell with vacuum): 5.0 h on 16 vCPUs (Intel Xeon).", "Together these used 202 vCPU-hours."]}}